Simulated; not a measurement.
{"formula": "KHF2", "space_group": "I4/mcm", "property": "the optical frequencies, with the atoms that move in each", "method": {"name": "lattice dynamics at Γ, starting from the crystal as relaxed in revPBE", "program": "our DFT code", "run_in": "revPBE", "as_run": ["Our DFT code calculated the vibrations at Γ by perturbation theory in revPBE, for the relaxed crystal."], "in_general": "The harmonic frequencies at the zone centre of the primitive cell are calculated in the ground state's own method and magnetic order, for a metal or an insulator. They leave out the longitudinal shift, anharmonicity and the rest of the zone, so they can't show that a crystal is stable. Against 15 or more crystals' measurements, r²SCAN's and HSE06's highest frequency was typically 2 or 3% off, more if soft. Our DFT code gives the force constants, or VASP the forces on displaced atoms, from which our own scripts take them. The scripts impose the crystal's symmetry and the acoustic sum rule, and find the modes."}, "notes": ["Our DFT code calculated the vibrations at Γ by perturbation theory in revPBE, for the relaxed crystal."], "values": {"lowest_optical_vibration_at_Γ_in_cm⁻¹": 84, "highest_vibration_at_Γ_without_the_longitudinal_shift_in_cm⁻¹": 1344}, "structure": {"cell": {"a": 5.913, "c": 7.16}, "sites": [["K", "4a", 0, 0, 0.25], ["H", "4d", 0, 0.5, 0], ["F", "8h", 0.1379, 0.6379, 0]], "relaxed_in": "revPBE", "starting_structure": "a measured one from the Crystallography Open Database"}, "notes_on_the_results": {"notes": ["Optical vibrations at Γ in cm⁻¹, each with the element that has the largest share of its kinetic energy: 84 (97% F), 94 (×2, 98% K), 101 (×2, 50% F), 102 (50% K), 105 (100% F), 106 (×2, 98% F), 136 (99% K), 141 (×2, 97% F), 153 (99% F), 612 (100% F), 619 (100% F), 1219 (×2, 98% H), 1231 (98% H), 1270 (97% H), 1344 (×2, 98% H). In a polar crystal these are the transverse frequencies.", "Each element's frequency in cm⁻¹, if one of its atoms moved in every primitive cell, all in step, with the other atoms held, as a root mean square over sites and directions: K 94, H 1257 and F 303. The root mean square of all the frequencies at Γ, with the three acoustic ones as zero, is 666 cm⁻¹."]}, "run_times": {"this_calculation": ["Our DFT code, revPBE DFPT Γ-point phonons with their ground state (8 atoms, 4×4×4 k-mesh): 27 s on 4 vCPUs (AMD EPYC)."]}}